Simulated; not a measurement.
{"formula": "ZnSb", "space_group": "Pbca", "property": "point defect", "of": {"defect": "O on Sb's site"}, "method": {"name": "HSE06 supercell at one k-point, with the atoms held where r²SCAN left them after a search in PBEsol, and corrected for its size", "program": "VASP 6.6.1, with our DFT code for the band gap and the permittivities, our DFT code for the step to the valence-band top, and pydefect 0.10.1 for the correction", "known_error": "Twenty donors' levels were 0.13 eV from measured ones on average, but the eight deeper than 0.1 eV were 0.3 off and the worst 1.2. Any check of this hybrid's levels against measurement, here or in the notes, used r²SCAN's step from the supercell's highest filled level to the valence-band top. None was repeated with the hybrid's own step, which is used here. That step is calculated in our DFT code, and is taken to be the same in VASP."}, "notes": ["Charges from +1 to −3 were calculated, in a supercell of 48 atoms whose images lie 9.9 Å apart. There, at one mean-value k-point, away from Γ, VASP relaxed 22 defect structures with PBEsol, and then, with r²SCAN, the best at each charge that the defect held. A relaxation stops, often at its first step in the second functional, once it is predicted to gain under 4 meV more in the first or 8 meV in the second, and that gain is counted. One that runs out of steps may have up to 50 meV left. The size correction (after Kumagai and Oba) uses a static permittivity of 24 to 30 by axis.", "Only the nearest neighbours are listed, so longer bonds may be left out."], "caution": "Some of these results are doubtful; see the notes after them.", "values": {"host_band_gap_eV": 0.62, "stable_charges": [1, -3], "further_charges_may_be_stable": true, "transition_levels": [{"charges": "+1/-3", "above_valence_band_eV": 0.1, "below_conduction_band_eV": 0.52}]}, "structure": {"cell": {"a": 6.218, "b": 7.732, "c": 8.136}, "sites": [["Zn", "8c", 0.0366, 0.1041, 0.1267], ["Sb", "8c", 0.1416, 0.5832, 0.8913]], "relaxed_in": "r²SCAN", "starting_structure": "a measured one from the Crystallography Open Database"}, "ground_state": {"method": "r²SCAN", "program": "our DFT code", "energy_above_hull_meV_per_atom": 1, "magnetic_order": "none"}, "notes_on_the_results": {"notes": ["VASP then ran HSE06 on four of the defect's structures and on the perfect cell, with the atoms held. Those are the states that were stable in r²SCAN or might become so, and the hybrid hasn't tested any other charge. The valence-band top is the perfect cell's highest level, moved by HSE06's own step from its k-point to the true top, and the gap of 0.6 eV is HSE06's by our DFT code. These values leave out spin–orbit coupling, which narrows the ground state's gap by 0.02 eV. The step from the perfect cell's highest filled level to the valence-band top is 0.29 eV, by two HSE06 runs in our DFT code on r²SCAN's structures: the perfect supercell at its one k-point, and the crystal's own cell on a k-mesh. Having only one k-point shifts that level, usually downwards through the exact exchange, and counting the step from it cancels that error.", "As the Fermi level rises through the gap, the defect's charge goes from +1 to −3. (+1/−3) lies 0.10 eV above the valence-band top and 0.52 eV below the conduction-band bottom. It takes more than one electron at once (negative U), and there the charge 0 lies 0.24 eV higher by a hydrogen-like estimate, −1 lies 0.14 eV higher and −2 lies 0.06 eV higher by a hydrogen-like estimate.", "Counting from the valence-band top, the study from r²SCAN's energies, in the same gap, has (0/−1) shallow, under 0.01 eV from the valence-band top by a hydrogen-like model; (−1/−2) shallow, about 0.016 eV from the valence-band top by a hydrogen-like model; (−2/−3) shallow, about 0.036 eV from the valence-band top by a hydrogen-like model.", "At a charge of +1, it has 2 Zn at 2.01 Å and 1 Sb at 2.06 Å, where Sb had 4 Zn at 2.66 to 2.85 Å and 1 Sb at 2.81 Å (of which 2 Zn are now 3.98 to 4.56 Å away), and lies 0.9 Å off the site, and one Zn atom has moved 1.0 Å away from the defect's site. At a charge of −3, it has 3 Zn at 1.89 Å, where Sb had 4 Zn at 2.66 to 2.85 Å and 1 Sb at 2.81 Å (of which 1 Zn is now 3.79 Å away and 1 Sb is now 3.49 Å away), and lies 1.3 Å off the site, and one Zn atom has moved 2.8 Å towards the defect's site.", "In HSE06 some of the charge is in a band at a charge of −2, so that state is left out.", "A charge of 0 or −2 came out stable in r²SCAN, and here its energy is only an estimate, so the level that skips it may be false.", "The level (+1/−3) lies so near the valence-band top that the charge +1 may not be stable.", "Another form of this crystal is 2 meV per atom lower, so this one may be unstable to a distortion that this supercell can't hold.", "The remaining notes are on the crystal's structure and ground state.", "In r²SCAN, a gap as narrow as this crystal's is often half the real one, or less."]}, "run_times": {"this_property": ["Our DFT code, r²SCAN single point (16 atoms, 24 k-points): 13 s on 4 vCPUs (AMD EPYC).", "Our DFT code, HSE06 single point with band energies (16 atoms, 54 k-points, bands at 8 k-points): 8.9 min on 16 vCPUs (AMD EPYC).", "Our DFT code, r²SCAN single point with band energies (16 atoms, 54 k-points, bands at 4 k-points): 18 s on 4 vCPUs (AMD EPYC).", "Our DFT code, r²SCAN DFPT Γ-point phonons, permittivity and Born charges with their ground state (16 atoms, 96 k-points, 8×8×8 k-mesh for the density and further k-points of its own for the field's response): 6.2 min on 16 vCPUs (AMD EPYC).", "pydefect, finite-size charge corrections, 27 runs: 2 to 3 s each on 4 vCPUs, summing to 55 s.", "Our DFT code, HSE06 single point of the perfect supercell for the step to the valence-band top (48 atoms, 1 k-point): 22 s on 16 vCPUs (Intel Xeon).", "Our DFT code, HSE06 single point with band edges for the step to the valence-band top (16 atoms, 48 k-points): 15 s on 16 vCPUs (Intel Xeon).", "Its runs, timed or not, include those on the perfect crystal, and the semilocal search for the defect's structures."]}}